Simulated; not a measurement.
{"formula": "Ti4Ni2O", "space_group": "Fd-3m", "property": "relaxed structure and ground state", "method": {"name": "r²SCAN+D3", "program": "dft", "in_general": "The crystal is relaxed with density functional theory in a plane-wave PAW code, using r²SCAN+D3, with spin. That is r²SCAN, a meta-GGA functional, with the D3(BJ) correction for dispersion forces. DFT starts from a learned potential's guess (PET-MAD or PET-OMat) where that lies near the starting structure, and from the starting structure too where the guess goes far. A few collinear magnetic orders are tried wherever a moment survives, and the relaxation keeps the starting symmetry unless such an order lowers it. All this is at 0 K, for perfectly ordered crystals, without zero-point energy, spin–orbit coupling or a Hubbard U. D3 adds an attraction between pairs of atoms, whose strength goes by their elements and their numbers of neighbours. It is used with Becke–Johnson damping and without its three-body term. D4 has one, but its pair terms differ too, since they depend on charges and have other fitted numbers. In the binding between layers, chains or molecules, that difference outweighed the triples in about half of 38 crystals that we compared. For some elements the pairs' strength can change abruptly with the number of neighbours, which put steps of up to 75 meV per atom in the energies of their measured crystals as we scaled the cells. Such steps turned up with Cr, Mn, Fe, Co, Ni, Ge, Mo, Tc, Ru, Pd, In, Sn, W, Re, Tl and Pb, though seldom with some of them.", "caveats": ["In our tests, without D3, r²SCAN made most magnetic metals' net moments too large, a few by over half. A weak moment can be several times too large, and even a large one may not be real."]}, "notes": ["In our tests, without D3, r²SCAN made most magnetic metals' net moments too large, a few by over half. A weak moment can be several times too large, and even a large one may not be real.", "The dispersion term of r²SCAN+D3 can change abruptly with an atom's number of neighbours. As we scaled measured crystals' cells, this put steps of up to 15 meV per atom in the energies of some with Ni. We didn't check this crystal or its elements' references for such a step. One could make its cell and energy wrong."], "structure": {"origin_choice": 2, "cell": {"a": 11.212}, "sites": [["Ti", "16c", 0, 0, 0], ["Ti", "48f", 0.4419, 0.125, 0.125], ["Ni", "32e", 0.2077, 0.2077, 0.2077], ["O", "16d", 0.5, 0.5, 0.5]], "relaxed_in": "r²SCAN+D3", "starting_structure": "a measured one from the Crystallography Open Database", "before_relaxation": {"space_group": "Fd-3m", "origin_choice": 2, "cell": {"a": 11.328}, "sites": [["Ti", "16c", 0, 0, 0], ["Ti", "48f", 0.437, 0.125, 0.125], ["Ni", "32e", 0.209, 0.209, 0.209], ["O", "16d", 0.5, 0.5, 0.5]]}}, "values": {"volume_Å3_per_atom": 12.58, "density_g_per_cm3": 6.12, "formation_energy_eV_per_atom": -1.164, "band_gap_eV": 0.0, "magnetic_order": "ferromagnetic", "net_spin_moment_μB_per_formula_unit": 2.68, "largest_atomic_spin_moment_μB": 0.39}, "measured": ["Measured at an unlisted temperature: a = 11.328 Å (Transactions of the Metallurgical Society of AIME 227, 674, 1963; COD 1527849). The relaxed volume is 3.0% smaller. In the measured cell, the relaxed fractional coordinates put every atom within 0.06 Å of its measured place."], "notes_on_the_results": {"notes": ["Relaxed Ti₄Ni₂O: space group Fd-3m, 28 atoms in the primitive cell, 12.58 Å³ per atom, 6.12 g/cm³", "Neighbours: Ti1 has 6 Ni at 2.42 Å and 6 Ti at 2.93 Å [icosahedron]. Ti2 has 2 O at 2.09 Å (144° apart), 4 Ni (2 at 2.66 and 2 at 2.93 Å) and 10 Ti (4 at 2.90, 2 at 2.93 and 4 at 3.00 Å). Ni has 9 Ti (3 at 2.42, 3 at 2.66 and 3 at 2.93 Å) and 3 Ni at 2.62 Å. O has 6 Ti at 2.09 Å [OTi₆ octahedron].", "Formation energy: −1.164 eV per atom, from ω-Ti (space group P6/mmm; r²SCAN+D3 puts this form 22 meV per atom lower than hcp Ti), ferromagnetic fcc Ni (space group Fm-3m) and O₂ molecules.", "Magnetism: ferromagnetic, with a net moment of 2.68 μB per formula unit (μ₀M = 0.355 T). The pairs that O bridges at over 140° are Ti–O–Ti at 4.17 Å (180°). The moments within atomic spheres, whose radii are about 0.4 of each atom's shortest bond and so grow with it, are Ti1 0.09, Ti2 0.39, Ni 0.35 μB.", "This is the lowest state found from ten collinear starts. On the structure relaxed from parallel spins, rougher runs with fewer k-points give the states these energies in meV per magnetic atom, by the share of pairs that are opposed: parallel, 0; half of Ni–Ni at 2.62 Å, none of Ni–Ti2 at 2.66 Å, 1/4 of Ti2–Ti2 at 3.00 Å and 1/4 at 4.17 Å (0.2 μB on Ni), +6.9; none of Ni–Ni at 2.62 Å, 1/5 of Ni–Ti2 at 2.66 Å, 1/8 of Ti2–Ti2 at 3.00 Å and 7/10 at 4.17 Å (0.4 μB on only 5/6 of the Ti), +10.7; all of Ti2–Ti2 at 3.00 Å and all at 4.17 Å (0.3 μB on Ti and 0.1 μB on Ni), +12.0. With each relaxed and with the full k-points, the best other state lies 5.4 meV per magnetic atom higher. The list leaves out further states, from +18.9 up. The atoms that count as magnetic here are 3/4 of the Ti and all of the Ni.", "Band gap (r²SCAN+D3): none, so it is a metal. The density of states at the Fermi level, averaged over about 0.1 eV, is 0.71 per eV per atom. Its spin polarisation is 32%, in favour of the majority spin."]}, "run_times": {"this_calculation": ["r²SCAN+D3 single point, 2 runs (28 atoms): 19 s (5×5×5 k-mesh, light settings) and 29 s (3×3×3 k-mesh, spin-polarised) on 4 vCPUs (Intel Xeon).", "r²SCAN+D3 single point, 12 runs (spin-polarised): from 8 s (28 atoms, 5×5×5 k-mesh, light settings) to 3.4 min (28 atoms, 8×8×8 k-mesh) on 16 vCPUs, summing to 13 min.", "r²SCAN+D3 relaxation, 4 runs (spin-polarised): from 24 s (28 atoms, 5×5×5 k-mesh, 7 steps) to 2.2 min (56 atoms, 64 k-points, 6 steps) on 16 vCPUs, summing to 5.3 min.", "r²SCAN+D3 single point, 2 runs (28 atoms, 5×5×5 k-mesh, spin-polarised, light settings): 28 to 65 s each on 16 vCPUs.", "r²SCAN+D3 single point (112 atoms, 32 k-points, spin-polarised, light settings): 39 min on 32 vCPUs (AMD EPYC).", "r²SCAN+D3 single point, with its SCF unconverged (112 atoms, 32 k-points, spin-polarised, light settings): 21 min on 16 vCPUs (AMD EPYC).", "r²SCAN+D3 single point with band energies (28 atoms, 8×8×8 k-mesh, bands at 47 k-points, spin-polarised): 53 s on 16 vCPUs (Intel Xeon).", "s-dftd3, D3 dispersion energies at several volumes (28 atoms): 1 s on 4 vCPUs (AMD EPYC).", "Together these used 32 vCPU-hours."]}}